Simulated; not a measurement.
{"formula": "BaNiIrZn", "space_group": "R3m", "property": "plasma frequency and Fermi velocity", "method": {"name": "r²SCAN", "program": "The DFT code and BoltzTraP2 26.3.1", "known_error": "In our tests on 28 metals, its plasma frequencies missed the measured ones by 13% in the median and were mostly too high, most of all in the magnets Fe and FeSn, at 1.7 and 2.6 times the measured."}, "notes": ["BoltzTraP2 interpolated the bands from 264 irreducible k-points. The sums over the Fermi surface are at 300 K, without spin–orbit coupling. The plasma frequency is Drude's, unscreened. All electrons are taken to have one mean free path λ, which isn't calculated. Correlations that make electrons heavier are left out."], "structure": {"cell": {"a": 4.278, "c": 16.535}, "sites": [["Ba", "3a", 0, 0, 0], ["Ni", "3a", 0, 0, 0.1846], ["Ir", "3a", 0, 0, 0.5048], ["Zn", "3a", 0, 0, 0.8133]], "relaxed_in": "r²SCAN", "starting_structure": "a calculated one from the Alexandria database"}, "values": {"plasma_frequency_eV": 3.36, "rms_fermi_velocity_1e5_m_per_s": 3.78, "resistivity_times_mean_free_path_1e-16_ohm_m2": 18.8, "lowest_plasma_frequency_eV": 2.08, "highest_plasma_frequency_eV": 3.85, "resistivity_times_mean_free_path_along_best_axis_1e-16_ohm_m2": 14.1, "resistivity_times_mean_free_path_along_worst_axis_1e-16_ohm_m2": 57.3}, "ground_state": {"method": "r²SCAN", "program": "dft", "energy_above_hull_meV_per_atom": 49, "magnetic_order": "none"}, "notes_on_the_results": {"notes": ["The plasma frequency is 3.85 eV in the ab plane and 2.08 along c, with a root mean square of 3.36. On their own k-mesh, these sums have 0.66 states per eV and atom at the Fermi level.", "The resistivity times λ is 14.1 × 10⁻¹⁶ Ω m² in the ab plane and 57.3 along c, with a harmonic mean of 18.8."]}, "run_times": {"this_property": ["r²SCAN single point with band energies, 3 runs (4 atoms, 675 k-points): from 19 s (bands at 111 k-points) to 34 s (bands at 264 k-points) on 4 vCPUs (AMD EPYC), summing to 85 s.", "BoltzTraP2, band interpolation and Boltzmann transport, 2 runs (4 atoms, 4 bands): 3 s (111 irreducible k-points) and 4 s (264 irreducible k-points) on 4 vCPUs (Intel Xeon).", "Together these used 6.1 vCPU-minutes."]}}